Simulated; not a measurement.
{"step": "Rh(C2H4)2(acac)* → Rh(C2H4)2* + acac*", "covered_by": "H*, 16 in the cell, or 10.2 a nm²", "abbreviations": {"acac": "acetylacetonate, C5H7O2"}, "face": "Rh(111)", "about": "Part of a network of reactions for the thermal atomic layer deposition of Rh on itself. The slab was cut from the crystal at rev-vdW-DF2's lattice (a = 3.811 Å), and is 6.6 Å thick, with its lowest 50% of atoms held. In rev-vdW-DF2's tests of this slab with Cl, CO and an adatom, a finer k-mesh than the energies' moved an energy of adsorption by up to 0.01 eV (0.6%), a wider cell (where the site was the same) by 0.04 eV (2.1%), and more held layers by 0.06 eV (3.0%), where the percentages are of those energies' mean size. The clean slab has no moment in rev-vdW-DF2, but r²SCAN+rVV10 has a magnetic state that is 3 meV an atom lower, which isn't used.", "method": "Plane-wave PAW DFT in our DFT code. rev-vdW-DF2 made the structures and vibrations, from starts that learned potentials proposed, and r²SCAN+rVV10, optB88-vdW and RPBE are single points on those structures. optB88-vdW is close kin to rev-vdW-DF2, so their agreement shows little. RPBE has no dispersion, so it binds large fragments too weakly, to the slab and to each other. A star marks what is adsorbed. Energies are electronic, with no zero-point energy unless they say so. PET-MAD ran with D3 dispersion. The slab is Rh100, with its lowest 50 atoms held, in a cell of 1.57 nm² by 25 Å, with a dipole correction. Its k-mesh is 2×2 shifted for structures and 3×3 for energies, which are extrapolated from a Gaussian smearing of 0.2 eV. Each energy had a search for lower electronic states. rev-vdW-DF2's also tested for a magnet, and the other methods have spin only where it found one. In a bond or a structure the slab's atoms are marked (s) and the layer's (l), and z is from the slab's highest atom under the layer alone. Atoms count as bonded within 1.22 times the sum of their covalent radii plus 0.1 Å, and hollows of different stacking aren't told apart. Wavenumbers are with the slab held still, so by the reduced mass the stretch of a bond to one of its atoms is too low, by up to about half where that atom is much the lighter. The layer is held still too, so the stretch of a heavy atom's bond to one of its light atoms can be several times too low. The layer's copies are spectators, and whatever the equation names is added to them. Every structure has that same count, which stay whole on the slab but are arranged anew, and its energy is taken against the layer alone, as its own search arranged it, which needn't be the lowest way. What is added can squeeze the spectators into the rest of a small cell, which can cost more than on a wide face at this coverage. Only a metal atom that is added, bare or in a complex, may bond to spectators, and not if one of its ligands is their like. Any other bond to one counts as another species, and so as another step. Whether such a layer would form, or last at a process's temperature, isn't tested here. Each reactant and product is at its lowest found, in a cell of its own with the whole layer. But Rh(C2H4)2(acac)* was sought by landing the free molecule, so a lower form may lie behind a barrier. A path may pass through such a form, and the values still count from the given one.", "the_layer_alone_in_rev-vdW-DF2": {"copies_by_their_bonds": {"H to 3 Rh": 16}}, "search": "The learned potential PET-MAD began 32 scans, tried tops in 80 further arrangements of the spectators, and refined the lowest. DFT tried 3 of its lowest paths, and a lower one may exist. Moves between sites, of the spectators too, are taken to be faster than the step.", "known_errors": ["Against 15 barriers of small molecules on Ru, Rh, Ir and NiAl, derived from measurements (three are those of functionals that match molecular beams, one of them RPBE), the mean absolute error was 0.41 eV (46% of the mean size) in rev-vdW-DF2, 0.50 (55%) in r²SCAN+rVV10, 0.35 (39%) in optB88-vdW and 0.16 (18%) in RPBE. On average rev-vdW-DF2 put the 7 from the gas 0.56 eV (77%) too low, the 5 splittings on the surface 0.29 eV (31%) too low and the 3 recombinations 0.28 eV (22%) too high. In rev-vdW-DF2, 29 differences between them of over 0.2 eV (0.87 on average) were 58% off, and 86% had the right sign. So rev-vdW-DF2 missed our pass mark (0.2 eV and 25%, with differences under 50% off and 85% right in sign). RPBE met it. Trends between faces are barely tested. No measured case had a halogen, a precursor or a large ligand, or was on Mo or a silicide.", "In all 26 whole reactions that were checked against tabulated enthalpies (of metal halides, carbonyls and RuO₄), all four methods put the way from the gaseous precursor to the film too far uphill, by a mean 1.6 to 1.9 eV a molecule (47% to 57% of the mean size). Their spread doesn't show this error, and how it's shared among the steps is unknown.", "That check is of clean faces. Among spectators only two values were checked, water's binding among O on Ru and CO's barrier to burning among O on Rh (with 0.44 of a layer, against the measured 0.5), and the mean absolute error was 0.18 eV (20% of the mean size) in rev-vdW-DF2, 0.33 (37%) in r²SCAN+rVV10, 0.18 (21%) in optB88-vdW and 0.27 (30%) in RPBE. These are too few for a pass.", "A lower arrangement may exist. A fragment that is no step's reactant has seldom had such a start.", "Of 161 random states and tops on covered faces, a search twice as long from another seed found one lower by over 0.1 eV for 29 (18%), by 1.12 eV at most, and only a higher one for 25. It found one for 1 of the 2 that had none.", "In 14 random cases with no spin in the narrower cells, VASP's r²SCAN+rVV10 gave the saddles' heights over their two ends within 0.008 eV of this program's on average (1.0% of their mean size), and 0.04 eV at worst."], "outcome": "The top is a saddle that was converged on DFT's forces, with a negative curvature along its mode. DFT relaxations from its two sides gave the structures before and after it. Those could stop at 0.05 eV/Å, so either may be a shelf and no true minimum.", "top_above_the_reactants_eV": {"covered": {"rev-vdW-DF2": 0.5, "r²SCAN+rVV10": 0.59, "optB88-vdW": 0.51, "RPBE": 0.43, "range": "0.16 eV, 32% of their mean size (0.09 eV without RPBE)"}, "clean": {"rev-vdW-DF2": 0.45, "r²SCAN+rVV10": 0.56, "optB88-vdW": 0.45, "RPBE": 0.38}}, "top_above_the_free_molecule_eV": {"covered": {"rev-vdW-DF2": -1.61, "r²SCAN+rVV10": -2.16, "optB88-vdW": -1.66, "RPBE": 1.28, "range": "3.44 eV, 205% of their mean size (0.55 eV without RPBE)", "signs": "differ, but only by RPBE's"}, "clean": {"rev-vdW-DF2": -2.02, "r²SCAN+rVV10": -2.56, "optB88-vdW": -2.03, "RPBE": 0.85}}, "rise_of_the_top_from_the_clean_face_eV": {"rev-vdW-DF2": 0.4, "r²SCAN+rVV10": 0.4, "optB88-vdW": 0.37, "RPBE": 0.43, "range": "0.06 eV, 15% of their mean size (0.03 eV without RPBE)", "signs": "agree"}, "rates": {"about": "By transition-state theory, at kT/h over the highest in free energy of the top and the two sides, with no tunnelling, diffusion or count of equivalent paths. Where two fragments meet, a constant is per site, and is to be multiplied by both coverages. The adsorbate's atoms vibrate harmonically on a rigid slab, with imaginary modes and those under 50 cm⁻¹ raised to that, which understates the entropy of what is loosely bound. They leave out the layer's own vibrations and the entropy of its arrangements. The products apart have no energy here, so no rise to them is counted.", "°C": [200, 300, 400], "forward": {"rev-vdW-DF2_zero_point_change_to_the_top_eV": -0.07, "rev-vdW-DF2_prefactor_over_the_top_at_300_°C_per_s": "2.3e+13", "log10_rate_constant_per_s": {"rev-vdW-DF2": [8.7, 9.5, 10.2], "r²SCAN+rVV10": [7.7, 8.8, 9.5], "optB88-vdW": [8.6, 9.5, 10.1], "RPBE": [9.4, 10.2, 10.7], "range": [1.7, 1.4, 1.2], "range_without_RPBE": [1.0, 0.7, 0.7]}}, "from_the_gas": {"about": "Of an ideal gas that is trapped at every collision, and then either leaves or takes this step, on 15 sites a nm². It assumes a free way to where the path begins, which may be a ready hole in the layer, so the real chance may be orders of magnitude lower.", "collisions_per_site_and_s_at_10_Pa": [5000.0, 4600.0, 4200.0], "log10_chance_per_collision_if_the_way_in_is_free": {"rev-vdW-DF2": [0.0, 0.0, 0.0], "r²SCAN+rVV10": [0.0, 0.0, 0.0], "optB88-vdW": [0.0, 0.0, 0.0], "RPBE": [-20.3, -17.9, -16.2], "range": [20.3, 17.9, 16.2], "range_without_RPBE": [0.0, 0.0, 0.0]}}}, "in_rev-vdW-DF2": {"apart": {"Rh(C2H4)2(acac)*": "Rh to 2 Rh; C to 1 Rh (×3); O to 1 Rh (×2)"}, "along_the_path": {"before": {"eV_against_the_top_on_the_structures_mesh": -0.47, "parting_Rh1–O27_Å": 2.09, "bonded": "C to 1 Rh (×3); O to 1 Rh (×2)"}, "top": {"eV_against_the_top_on_the_structures_mesh": 0.0, "parting_Rh1–O27_Å": 2.44, "bonded": "Rh to 3 Rh; C to 1 Rh (×3); O to 1 Rh (×2)"}, "after": {"eV_against_the_top_on_the_structures_mesh": -0.33, "parting_Rh1–O27_Å": 3.12, "bonded": "Rh to 3 Rh; C to 1 Rh (×3); O to 1 Rh (×2); Rh to a spectator's H"}}, "at_the_top": {"bonds_to_the_slab_Å": {"Rh1–Rh(s)": [2.64, 2.8, 3.05], "C18–Rh(s)": [2.29], "O19–Rh(s)": [2.07], "C20–Rh(s)": [2.17], "C22–Rh(s)": [2.23], "O27–Rh(s)": [2.08]}, "own_bonds_Å": {"Rh1–C2": 2.13, "Rh1–C5": 2.12, "C2–C5": 1.41, "Rh1–C8": 2.15, "Rh1–C11": 2.13, "C8–C11": 1.41, "C14–C18": 1.51, "C18–O19": 1.32, "C18–C20": 1.45, "C20–C22": 1.47, "C22–C23": 1.52, "C22–O27": 1.35}, "bader_charge_e": -0.34, "bader_charges_e": {"Rh1": 0.46, "C2": -0.07, "C5": -0.08, "C8": -0.08, "C11": -0.08, "C14": 0.01, "C18": 0.64, "O19": -1.03, "C20": -0.1, "C22": 0.54, "C23": 0.03, "O27": -1.0}, "work_function_eV": {"the_layer_alone": 5.46, "with_it": 4.56}, "wavenumbers_cm-1": "80i 51 65 84 89 100 107 116 134 149 165 197 203 211 223 253 266 275 281 301 363 368 388 426 441 446 454 508 563 601 641 667 781 792 808 841 857 873 890 919 937 941 945 962 976 987 991 1095 1154 1165 1179 1193 1206 1218 1272 1339 1343 1382 1391 1404 1412 1412 1419 1423 1470 1484 2877 2910 2941 2978 2995 2997 3017 3022 3033 3035 3039 3060 3094 3095 3123", "to_the_nearest_spectators_Å": ["H12–H(l) 2.21", "H26–H(l) 2.60", "H4–H(l) 2.63"], "structure_Å": "Rh1 0.00 0.00 2.28; C2 1.27 1.40 3.28; H3 0.82 1.72 4.22; H4 1.49 2.20 2.57; C5 1.93 0.15 3.16; H6 2.72 0.03 2.41; H7 2.01 -0.52 4.02; C8 -0.72 -0.48 4.25; H9 -0.04 -0.12 5.03; H10 -1.74 -0.11 4.33; C11 -0.44 -1.66 3.55; H12 -1.24 -2.22 3.06; H13 0.46 -2.24 3.76; C14 -2.40 4.66 2.86; H15 -2.06 4.53 3.90; H16 -3.43 5.04 2.85; H17 -1.73 5.41 2.40; C18 -2.26 3.33 2.15; O19 -1.02 2.91 1.99; C20 -3.43 2.48 2.09; H21 -4.33 2.94 2.51; C22 -3.51 1.01 2.09; C23 -4.41 0.39 3.15; H24 -3.94 0.53 4.14; H25 -5.39 0.87 3.16; H26 -4.54 -0.68 2.97; O27 -2.39 0.28 1.85; Rh(s) -0.43 -1.52 -0.03; Rh(s) -1.78 0.75 -0.08; Rh(s) 0.90 0.79 -0.07; Rh(s) -3.15 3.16 0.05; Rh(s) -0.48 3.09 0.00; Rh(s) -4.44 0.82 0.07; H(l) -1.77 -2.33 0.91; H(l) -4.50 -2.32 0.95; H(l) 3.55 2.33 0.95"}}, "notes": ["In RPBE the reactant lies above the free molecule at this structure, so barriers and rates from that state mean little there."], "doubts": ["The barrier to getting through the layer from the gas has no estimate here, and may be what limits this step.", "Some of these results are doubtful; see the notes after them."], "notes_on_the_results": {"doubts": ["On PET-MAD 12 of 112 starts of Rh(C2H4)2(acac)* on the clean face broke up, so it may split as it lands. Its state is only the lowest that stayed whole."]}, "run_times": ["a search for a fragment's layers with the learned potential PET-MAD (137 atoms): 1,607 s on 16 vCPUs (AMD EPYC).", "anneals by molecular dynamics, and relaxations with a learned potential, and not DFT (116 atoms): 69 s on one shared H100.", "relaxations with a learned potential, and not DFT (116 atoms): 1 s on one shared H100.", "rev-vdW-DF2 relaxation of a slab in our DFT code, 4 runs (116 atoms): 57 to 90 s each on 16 vCPUs (AMD EPYC).", "rev-vdW-DF2 single point on a slab in our DFT code, with a search for lower electronic states, 4 runs (116 to 143 atoms): 55 to 6,464 s each on 16 vCPUs (AMD EPYC, Intel Xeon).", "a search for a fragment's poses with the learned potential PET-MAD (127 atoms): 2,050 s on 16 vCPUs (AMD EPYC).", "a search for a step's saddles with the learned potential PET-MAD, 2 runs (127 to 143 atoms): 3,123 to 4,165 s each on 16 vCPUs (Intel Xeon).", "a search for a fragment's poses among spectators with the learned potential PET-MAD (143 atoms): 2,295 s on 16 vCPUs (Intel Xeon).", "rev-vdW-DF2 search for a saddle and its ends in our DFT code, with the learned potential PET-MAD choosing the steps (143 atoms): 5,584 s on 16 vCPUs (AMD EPYC).", "r²SCAN+rVV10 single point on a slab in our DFT code, with a search for lower electronic states, 2 runs (116 to 143 atoms): 367 to 628 s each on 16 vCPUs (AMD EPYC, Intel Xeon).", "optB88-vdW single point on a slab in our DFT code, with a search for lower electronic states, 2 runs (116 to 143 atoms): 78 to 431 s each on 16 vCPUs (AMD EPYC, Intel Xeon).", "RPBE single point on a slab in our DFT code, with a search for lower electronic states, 2 runs (116 to 143 atoms): 70 to 191 s each on 16 vCPUs (AMD EPYC, Intel Xeon).", "rev-vdW-DF2 force constants of an adsorbate by finite differences in our DFT code, 5 runs (143 atoms): 1,045 to 1,364 s each on 16 vCPUs (AMD EPYC)."]}